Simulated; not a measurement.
{"formula": "LiNbO2", "space_group": "R3m", "property": "point defect", "of": {"defect": "F on O's site", "site": ["O", "3a", 0, 0, 0.4216]}, "method": {"name": "HSE06 supercell at one k-point, with the atoms held where r²SCAN left them after a search in PBEsol, and corrected for its size", "program": "VASP 6.6.1, with our DFT code for the band gap and the permittivities, and pydefect 0.10.1 for the correction"}, "notes": ["VASP then ran HSE06 on six of the defect's structures and on the perfect cell, with the atoms held. Those are the states that were stable in r²SCAN or might become so, and the hybrid hasn't tested any other charge. The valence-band top is the perfect cell's highest level, moved by r²SCAN's step from its k-point to the true top, and the gap of 2.4 eV is HSE06's by our DFT code.", "The study in r²SCAN has these doubts. A charge more negative than −1 would be unusual for this defect, and isn't counted. Its last electrons may be trapped on the host's atoms beside it. Whether a charge more negative than −1 is stable isn't known, since that turns on an energy that this method can't give. The hybrid ran only on its structures, so a level beside a charge of −2 isn't settled here either.", "Only the nearest neighbours are listed, so longer bonds may be left out.", "In such a compound of Nb, HSE06's gap may be too wide as well as too narrow, and the levels' depths err with it.", "The remaining notes are on the crystal's structure and ground state.", "The gap in r²SCAN is typically 20 to 30% too narrow, by our tests."], "caution": "Some of these results are doubtful; see the notes after them.", "values": {"host_band_gap_eV": 2.45, "stable_charges": [1, 0, -1], "further_charges_may_be_stable": true, "transition_levels": [{"charges": "+1/0", "above_valence_band_eV": 1.39, "below_conduction_band_eV": 1.06}, {"charges": "0/-1", "above_valence_band_eV": 1.65, "below_conduction_band_eV": 0.8}]}, "structure": {"cell": {"a": 2.896, "c": 15.904}, "sites": [["Li", "3a", 0, 0, 0], ["Nb", "3a", 0, 0, 0.1717], ["O", "3a", 0, 0, 0.4216], ["O", "3a", 0, 0, 0.5889]], "relaxed_in": "r²SCAN", "starting_structure": "a calculated one from the Alexandria database"}, "ground_state": {"method": "r²SCAN", "program": "our DFT code", "energy_above_hull_meV_per_atom": 26, "magnetic_order": "none"}, "notes_on_the_results": {"notes": ["Charges from +1 to −3 were calculated, in a supercell of 80 atoms whose images lie 9.9 Å apart. There, at one mean-value k-point, away from Γ, VASP relaxed 20 defect structures with PBEsol, and then, with r²SCAN, the best at each charge that the defect held. A relaxation stops, often at its first step in the second functional, once it is predicted to gain under 4 meV more in the first or 8 meV in the second, and that gain is counted. One that runs out of steps may have up to 50 meV left. The size correction (after Kumagai and Oba) uses a static permittivity of 8.3 to 18.1 by axis. Of two sites it is on the one that is lowest at a charge of +1, by 0.10 eV in PBEsol. Its other charges were started only there, and on another site its levels may differ.", "As the Fermi level rises through the gap, the defect's charge seems to go from +1 to 0, then −1, then −2. (+1/0) lies 1.39 eV above the valence-band top and 1.06 eV below the conduction-band bottom. (0/−1) lies 1.65 eV above the valence-band top and 0.80 eV below the conduction-band bottom. (−1/−2) isn't settled, and came out 2.21 eV above the valence-band top and 0.23 eV below the conduction-band bottom.", "Counting from the valence-band top, the study from r²SCAN's energies, in the same gap, has (+1/0) at 1.32 eV; (0/−1) at 1.50 eV; (−1/−2) at 2.08 eV; (−2/−3) at 2.44 eV. Not all of that study's levels are settled.", "At a charge of +1, it has 3 Li at 2.22 Å and 3 Nb at 2.27 Å, where O had 3 Nb at 2.13 Å and 3 Li at 2.18 Å. At a charge of 0, with one unpaired electron and 56% of the atoms' spin on one Nb, it has 3 Li at 1.95 to 2.23 Å and 2 Nb at 2.31 Å, where O had 3 Nb at 2.13 Å and 3 Li at 2.18 Å (of which 1 Nb is now 2.66 Å away), and lies 0.5 Å off the site. At a charge of −1, it has 3 Li at 1.84 to 2.06 Å, where O had 3 Nb at 2.13 Å and 3 Li at 2.18 Å (of which 3 Nb are now 2.46 to 2.87 Å away), and lies 0.7 Å off the site. At a charge of −2, with one unpaired electron and 67% of the atoms' spin on two Nb, it has 3 Li at 1.78 to 1.90 Å, where O had 3 Nb at 2.13 Å and 3 Li at 2.18 Å (of which 3 Nb are now 2.43 to 2.83 Å away), and lies 0.7 Å off the site.", "That near the conduction-band bottom, and at so high a charge, (−1/−2) may not lie in the gap at all, given the error of the correction for the cell's size.", "The remaining notes are on the crystal's structure and ground state.", "The crystal lies 26 meV per atom above another structure of this formula, a measured one (COD 1008671) in space group P6_3/mmc."], "on_the_method": {"known_error": "Twenty donors' levels were 0.13 eV from measured ones on average, but the eight deeper than 0.1 eV were 0.3 off and the worst 1.2."}}, "run_times": {"this_property": ["Our DFT code, r²SCAN single point (4 atoms, 256 k-points): 6 s on 4 vCPUs (AMD EPYC).", "Our DFT code, HSE06 single point with band energies (4 atoms, 256 k-points, bands at 2 k-points): 16 s on 16 vCPUs (AMD EPYC).", "Our DFT code, r²SCAN single point with band energies (4 atoms, 500 k-points, bands at 4 k-points): 5 s on 4 vCPUs (AMD EPYC).", "Our DFT code, r²SCAN DFPT Γ-point phonons, permittivity and Born charges with their ground state (4 atoms, 400 k-points, further k-points of its own for the field's response): 21 s on 4 vCPUs (AMD EPYC).", "pydefect, finite-size charge corrections, 40 runs: 2 to 4 s each on 4 vCPUs (AMD EPYC), summing to 94 s.", "Its runs, timed or not, include those on the perfect crystal, and the semilocal search for the defect's structures."]}}